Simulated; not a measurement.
{"conductor": "RuSi (CsCl type)", "space_group": "Pm-3m (221)", "shape": "a free-standing (110) film", "atoms_in_the_bare_cut's_repeat": "RuSi", "nominal_thickness_nm_at_r²SCAN's_lattice": 0.21, "series": ["The (110) films of RuSi (CsCl type)"], "about": "The ballistic conductance counts the channels that are open along the current, with the atoms at rest. It's the most that this perfect periodic structure could pass, with ideal contacts, and isn't a resistivity: a real line conducts far less once it's longer than a mean free path, and roughness can scatter its surface's states most.", "method": "Plane-wave PAW DFT in VASP, in r²SCAN, PBEsol and RPBE, at 450 eV, with the datasets Si and Ru_pv, about 15 Å of vacuum and no dipole correction. The structure is r²SCAN's, and in PBEsol and RPBE it's scaled evenly to that method's own bulk volume, without being relaxed again. The self-consistent run, which gives the work function, has a Gaussian smearing of 0.06 eV, and k-points that span 60 Å or more. In its fixed potential we took the bands and their slopes at 440 k-points in r²SCAN, on a mesh that is 2 times as fine near the Fermi level. Our own script then continued each level linearly across its cell of that mesh, found the chemical potential at 300 K, and averaged the number of open channels over the electrons' energies. The bulk's values are calculated likewise, along the same direction. The nominal thickness is that of a layer that holds the conductor's atoms at the bulk's mean volume for an atom. The excess energy is at 0 K, over as much of the bulk crystal as its atoms make. 1 fΩ m² is 10⁻¹⁵ Ω m², and one quantum is 77.5 µS.", "structure_found_by": "It's a flat cut through the crystal. It keeps r²SCAN's bulk lattice along its plane, in the shortest repeat. PBEsol relaxed all its atoms, both as cut and from a shaken start with no symmetry. The shaken one ended no lower, to within 3 meV, so r²SCAN then relaxed the other. Longer repeats and other packings weren't searched, so it needn't be the lowest form, and a real film might reconstruct or break up. r²SCAN's relaxation has 0.1 eV of smearing, and k-points that span 40 Å or more. With those it also tried a start with parallel moments. The cell is 0.273 eV lower with moments, so it was relaxed again with them, and the other methods start from those. Each method's final run also started from larger moments, whose state is taken, with no further relaxation, if it's over 3 meV lower. Another magnetic order may be lower still.", "tests": "Our sums gave free electrons' exact conductance within 1% in one, two and three dimensions, but they can miscount at a node or a small gap, usually upwards, unless the mesh there is very fine. Several metals' bulk conductances are within about 1% of those that a second code, our DFT code, gave by another method, and CoSi's and CuAl2's within 3%. A finer mesh moved most tested bulks' by at most about 1%. In seven films, of Cu, Ru, Mo, NiAl, MoP, CoSi and NbAs, a cutoff of 600 eV, 5 Å more vacuum, denser k-points or a finer mesh for the bands moved r²SCAN's conductance by at most 1.1%, its excess energy by 0.4% and its work function by 0.03 eV (0.7%). ", "lab_check": "The conductance hasn't been checked against measurements. The work functions missed our check, on 24 clean faces of ten elements, in films of 1.5 nm or more, against Derry, Kern and Worth's recommended values (as arXiv:1902.07811 quotes them). On average r²SCAN's were 0.28 eV (5.9%) off, PBEsol's 0.20 eV (4.2%) and RPBE's 0.41 eV (8.7%), mostly too low, where our mark was 5%. Their changes between faces were 38 to 43% off, against a mark of 35%, though about 89% had the right sign.", "doubts": ["Some of these results are doubtful; see the notes after them."], "results": {"r²SCAN": {"ballistic_conductance_along": {"[001]": {"in_quanta_of_2e2_over_h_per_nm_of_width": 3.07, "per_area_of_the_cross_section_per_fOhm_m2": 1.15, "the_bulk's_per_fOhm_m2": 0.433, "over_the_bulk's": 2.66, "quanta_with_the_chemical_potential_shifted_by_eV": {"-0.2": 3.06, "-0.1": 3.06, "+0.1": 3.22, "+0.2": 3.37}, "percent_in_the_up_spin": 46, "conductivity_over_the_bulk's_if_all_states_had_one_lifetime": 1.61}, "[1-10]": {"in_quanta_of_2e2_over_h_per_nm_of_width": 4.25, "per_area_of_the_cross_section_per_fOhm_m2": 1.6, "the_bulk's_per_fOhm_m2": 0.431, "over_the_bulk's": 3.71, "quanta_with_the_chemical_potential_shifted_by_eV": {"-0.2": 4.36, "-0.1": 4.3, "+0.1": 4.13, "+0.2": 4.02}, "percent_in_the_up_spin": 52, "conductivity_over_the_bulk's_if_all_states_had_one_lifetime": 3.69}}, "density_of_states_at_the_chemical_potential_per_eV_and_atom_of_the_conductor": 0.501, "the_bulk's_density_of_states": 0.118, "work_function_eV": 4.66, "excess_energy_eV_per_atom": 1.529, "excess_energy_per_nominal_surface_J_m2": 2.04, "moments_in_the_atoms'_spheres_muB": {"least": -0.05, "most": 1.24, "sum": 1.19}}, "PBEsol": {"lengths_scaled_by": 0.9982, "ballistic_conductance_along": {"[001]": {"in_quanta_of_2e2_over_h_per_nm_of_width": 3.98, "per_area_of_the_cross_section_per_fOhm_m2": 1.5, "the_bulk's_per_fOhm_m2": 0.455, "over_the_bulk's": 3.3, "quanta_with_the_chemical_potential_shifted_by_eV": {"-0.2": 3.54, "-0.1": 3.73, "+0.1": 4.24, "+0.2": 4.22}, "percent_in_the_up_spin": 36, "conductivity_over_the_bulk's_if_all_states_had_one_lifetime": 1.48}, "[1-10]": {"in_quanta_of_2e2_over_h_per_nm_of_width": 3.93, "per_area_of_the_cross_section_per_fOhm_m2": 1.48, "the_bulk's_per_fOhm_m2": 0.451, "over_the_bulk's": 3.28, "quanta_with_the_chemical_potential_shifted_by_eV": {"-0.2": 4.01, "-0.1": 3.81, "+0.1": 3.82, "+0.2": 3.69}, "percent_in_the_up_spin": 50, "conductivity_over_the_bulk's_if_all_states_had_one_lifetime": 2.54}}, "density_of_states_at_the_chemical_potential_per_eV_and_atom_of_the_conductor": 1.14, "the_bulk's_density_of_states": 0.129, "work_function_eV": 5.19, "excess_energy_eV_per_atom": 1.751, "excess_energy_per_nominal_surface_J_m2": 2.34, "moments_in_the_atoms'_spheres_muB": {"least": -0.03, "most": 0.88, "sum": 0.85}}, "RPBE": {"lengths_scaled_by": 1.011, "ballistic_conductance_along": {"[001]": {"in_quanta_of_2e2_over_h_per_nm_of_width": 3.47, "per_area_of_the_cross_section_per_fOhm_m2": 1.29, "the_bulk's_per_fOhm_m2": 0.444, "over_the_bulk's": 2.9, "quanta_with_the_chemical_potential_shifted_by_eV": {"-0.2": 3.05, "-0.1": 3.24, "+0.1": 3.73, "+0.2": 4.03}, "percent_in_the_up_spin": 40, "conductivity_over_the_bulk's_if_all_states_had_one_lifetime": 1.48}, "[1-10]": {"in_quanta_of_2e2_over_h_per_nm_of_width": 3.92, "per_area_of_the_cross_section_per_fOhm_m2": 1.46, "the_bulk's_per_fOhm_m2": 0.441, "over_the_bulk's": 3.3, "quanta_with_the_chemical_potential_shifted_by_eV": {"-0.2": 4.18, "-0.1": 4.03, "+0.1": 3.9, "+0.2": 3.81}, "percent_in_the_up_spin": 53, "conductivity_over_the_bulk's_if_all_states_had_one_lifetime": 2.93}}, "density_of_states_at_the_chemical_potential_per_eV_and_atom_of_the_conductor": 0.85, "the_bulk's_density_of_states": 0.135, "work_function_eV": 4.77, "excess_energy_eV_per_atom": 1.377, "excess_energy_per_nominal_surface_J_m2": 1.8, "moments_in_the_atoms'_spheres_muB": {"least": -0.04, "most": 1.04, "sum": 1.0}}, "PBEsol+SOC": {"no_result": "It's magnetic in PBEsol, and we added spin–orbit coupling only where there are no moments."}}, "agreement_on_the_conductance_per_area": {"[001]": {"range_across_methods_as_percent_of_their_mean": 26, "it_is": "above the bulk's in every method"}, "[1-10]": {"range_across_methods_as_percent_of_their_mean": 9, "it_is": "above the bulk's in every method"}}, "inside_the_film": {"about": "In r²SCAN. The shares of the conductance along [001] weigh each state by its projections on the atoms' spheres, which favour d orbitals.", "layers": 1, "percent_of_the_conductance_by_layer_from_the_top": [["RuSi", 100.0]]}, "structure_in_r²SCAN": {"repeat_A": [[2.9158, 0.0, 0.0], [0.0, 4.1235, 0.0]], "currents'_directions": {"[001]": [1.0, 0.0, 0.0], "[1-10]": [0.0, 1.0, 0.0]}, "atoms_A": [["Ru", 2.916, 2.062, 7.5], ["Si", 1.458, 0.0, 7.5]], "their_moments_muB": [1.28, -0.05]}, "notes_on_the_results": {"doubts": ["It has moments in r²SCAN, unlike the bulk in these runs. r²SCAN tends to overestimate a metal's moments, so they may be too large or spurious."]}, "run_times": ["r²SCAN relaxation of a bulk crystal, in VASP, 2 runs (2 atoms): 12 to 34 s each on 16 vCPUs (AMD EPYC).", "r²SCAN bands of a bulk crystal, in VASP (2 atoms): 191 s on 16 vCPUs (AMD EPYC).", "PBEsol relaxation of a bulk crystal, in VASP, 2 runs (2 atoms): 7 to 14 s each on 16 vCPUs (Intel Xeon).", "PBEsol bands of a bulk crystal, in VASP (2 atoms): 105 s on 16 vCPUs (Intel Xeon).", "RPBE relaxation of a bulk crystal, in VASP, 2 runs (2 atoms): 9 to 11 s each on 16 vCPUs (AMD EPYC).", "RPBE bands of a bulk crystal, in VASP (2 atoms): 84 s on 16 vCPUs (Intel Xeon).", "PBEsol bands with spin–orbit coupling of a bulk crystal, in VASP (2 atoms): 659 s on 16 vCPUs (AMD EPYC).", "PBEsol relaxation of a film, in VASP, 2 runs (2 atoms): 14 to 33 s each on 16 vCPUs (AMD EPYC, Intel Xeon).", "r²SCAN relaxation of a film, in VASP, 2 runs (2 atoms): 29 to 145 s each on 16 vCPUs (AMD EPYC, Intel Xeon).", "r²SCAN single point of a film, in VASP, 2 runs (2 atoms): 104 to 161 s each on 16 vCPUs (AMD EPYC, Intel Xeon).", "r²SCAN bands of a film, in VASP (2 atoms): 531 s on 16 vCPUs (AMD EPYC).", "r²SCAN single point of a bulk crystal, in VASP (2 atoms): 185 s on 16 vCPUs (AMD EPYC).", "PBEsol bands of a film, in VASP (2 atoms): 412 s on 16 vCPUs (AMD EPYC).", "PBEsol single point of a film, in VASP (2 atoms): 66 s on 16 vCPUs (AMD EPYC).", "PBEsol single point of a bulk crystal, in VASP (2 atoms): 39 s on 16 vCPUs (AMD EPYC).", "RPBE bands of a film, in VASP (2 atoms): 269 s on 16 vCPUs (AMD EPYC).", "RPBE single point of a film, in VASP (2 atoms): 82 s on 16 vCPUs (Intel Xeon).", "RPBE single point of a bulk crystal, in VASP (2 atoms): 36 s on 16 vCPUs (AMD EPYC)."]}